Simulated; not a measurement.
{"series": "on bare Al(111): MoL₆ dissociates at its bond to L", "what_changes": "the ligand L", "about": "These values are gathered from the members' own records, and the series may have further members that aren't given here. A pair of members is compared in the methods that have both. The methods disagree on it if two put it in opposite orders, each by more than any stated margin, and it's otherwise too close to tell if one is within that margin. Signs are counted likewise. A percentage is null where the mean size is within the margin. Agreement between methods doesn't show that they're right.", "quantities": [{"quantity": "the barrier from the lowest earlier minimum on the surface to the saddle, in eV", "methods_and_checks": ["Plane-wave PAW DFT on slabs in the DFT code, with no zero-point terms. A learned potential proposed the structures, r²SCAN+rVV10 converged them, and any other method is a single point on those. This sort of step missed our check against measurements. Against 10 barriers from the gas to the dissociation of H₂, CH₄ and NH₃ on elemental metals, derived from experiments, r²SCAN+rVV10 was off by 0.34 eV on average (55% of their mean size), and too low in 9. Of 24 differences over 0.3 eV between those cases, r²SCAN+rVV10 had the right sign in 24, and was off by 0.26 eV (35%) on average. Most of the references are for a rigid face, where ours relaxes. That of H₂ on Ru is on the way in from the gas, where ours is a later saddle. No precursor was checked. RPBE has no dispersion term, so can put a state that dispersion binds, as it does a large adsorbed molecule, far too high. The methods' agreement is therefore also counted without it."], "members": [{"member": "CO", "r²SCAN+rVV10": 0.77, "rev-vdW-DF2": 0.67, "RPBE": 1.35}, {"member": "F", "note": "Its own record lists a doubt.", "r²SCAN+rVV10": 0.21, "rev-vdW-DF2": 0.27, "RPBE": 0.38}], "agreement": {"margin": 0.03, "all methods but RPBE": {"on_each_member's_sign": {"agree": 2, "disagree": 0}, "on_each_pair's_order": {"agree": 1, "disagree": 0}}, "all methods": {"on_each_member's_sign": {"agree": 2, "disagree": 0}, "on_each_pair's_order": {"agree": 1, "disagree": 0}}, "rev-vdW-DF2 against r²SCAN+rVV10": {"on_each_member's_sign": {"agree": 2, "disagree": 0}, "on_each_pair's_order": {"agree": 1, "disagree": 0}, "mean_difference": -0.02, "mean_absolute_difference_as_percent_of_the_mean_size": 16.3, "mean_absolute_difference_in_changes_between_members_as_percent_of_their_mean_size": 28.6}, "RPBE against r²SCAN+rVV10": {"on_each_member's_sign": {"agree": 2, "disagree": 0}, "on_each_pair's_order": {"agree": 1, "disagree": 0}, "mean_difference": 0.375, "mean_absolute_difference_as_percent_of_the_mean_size": 76.5, "mean_absolute_difference_in_changes_between_members_as_percent_of_their_mean_size": 73.2}}}, {"quantity": "the largest rise on the whole way from the reactants to the products, any desorption included, in eV", "methods_and_checks": ["Plane-wave PAW DFT on slabs in the DFT code, with no zero-point terms. A learned potential proposed the structures, r²SCAN+rVV10 converged them, and any other method is a single point on those. This sort of step missed our check against measurements. Against 10 barriers from the gas to the dissociation of H₂, CH₄ and NH₃ on elemental metals, derived from experiments, r²SCAN+rVV10 was off by 0.34 eV on average (55% of their mean size), and too low in 9. Of 24 differences over 0.3 eV between those cases, r²SCAN+rVV10 had the right sign in 24, and was off by 0.26 eV (35%) on average. Most of the references are for a rigid face, where ours relaxes. That of H₂ on Ru is on the way in from the gas, where ours is a later saddle. No precursor was checked. RPBE has no dispersion term, so can put a state that dispersion binds, as it does a large adsorbed molecule, far too high. The methods' agreement is therefore also counted without it."], "members": [{"member": "CO", "r²SCAN+rVV10": 0.77, "rev-vdW-DF2": 0.67, "RPBE": 1.54}, {"member": "F", "note": "Its own record lists a doubt.", "r²SCAN+rVV10": 0.21, "rev-vdW-DF2": 0.27, "RPBE": 0.38}], "agreement": {"margin": 0.03, "all methods but RPBE": {"on_each_member's_sign": {"agree": 2, "disagree": 0}, "on_each_pair's_order": {"agree": 1, "disagree": 0}}, "all methods": {"on_each_member's_sign": {"agree": 2, "disagree": 0}, "on_each_pair's_order": {"agree": 1, "disagree": 0}}, "rev-vdW-DF2 against r²SCAN+rVV10": {"on_each_member's_sign": {"agree": 2, "disagree": 0}, "on_each_pair's_order": {"agree": 1, "disagree": 0}, "mean_difference": -0.02, "mean_absolute_difference_as_percent_of_the_mean_size": 16.3, "mean_absolute_difference_in_changes_between_members_as_percent_of_their_mean_size": 28.6}, "RPBE against r²SCAN+rVV10": {"on_each_member's_sign": {"agree": 2, "disagree": 0}, "on_each_pair's_order": {"agree": 1, "disagree": 0}, "mean_difference": 0.47, "mean_absolute_difference_as_percent_of_the_mean_size": 95.9, "mean_absolute_difference_in_changes_between_members_as_percent_of_their_mean_size": 107.1}}}, {"quantity": "the saddle's energy from the gas, in eV", "methods_and_checks": ["Plane-wave PAW DFT on slabs in the DFT code, with no zero-point terms. A learned potential proposed the structures, r²SCAN+rVV10 converged them, and any other method is a single point on those. This sort of step missed our check against measurements. Against 10 barriers from the gas to the dissociation of H₂, CH₄ and NH₃ on elemental metals, derived from experiments, r²SCAN+rVV10 was off by 0.34 eV on average (55% of their mean size), and too low in 9. Of 24 differences over 0.3 eV between those cases, r²SCAN+rVV10 had the right sign in 24, and was off by 0.26 eV (35%) on average. Most of the references are for a rigid face, where ours relaxes. That of H₂ on Ru is on the way in from the gas, where ours is a later saddle. No precursor was checked. RPBE has no dispersion term, so can put a state that dispersion binds, as it does a large adsorbed molecule, far too high. The methods' agreement is therefore also counted without it."], "members": [{"member": "CO", "r²SCAN+rVV10": 0.41, "rev-vdW-DF2": 0.34, "RPBE": 1.54}, {"member": "F", "note": "Its own record lists a doubt.", "r²SCAN+rVV10": -3.43, "rev-vdW-DF2": -2.69, "RPBE": -1.84}], "agreement": {"margin": 0.03, "all methods but RPBE": {"on_each_member's_sign": {"agree": 2, "disagree": 0}, "on_each_pair's_order": {"agree": 1, "disagree": 0}}, "all methods": {"on_each_member's_sign": {"agree": 2, "disagree": 0}, "on_each_pair's_order": {"agree": 1, "disagree": 0}}, "rev-vdW-DF2 against r²SCAN+rVV10": {"on_each_member's_sign": {"agree": 2, "disagree": 0}, "on_each_pair's_order": {"agree": 1, "disagree": 0}, "mean_difference": 0.335, "mean_absolute_difference_as_percent_of_the_mean_size": 21.1, "mean_absolute_difference_in_changes_between_members_as_percent_of_their_mean_size": 21.1}, "RPBE against r²SCAN+rVV10": {"on_each_member's_sign": {"agree": 2, "disagree": 0}, "on_each_pair's_order": {"agree": 1, "disagree": 0}, "mean_difference": 1.36, "mean_absolute_difference_as_percent_of_the_mean_size": 70.8, "mean_absolute_difference_in_changes_between_members_as_percent_of_their_mean_size": 12.0}}}, {"quantity": "the adsorption energy, in eV", "methods_and_checks": ["Plane-wave PAW DFT on slabs in the DFT code, with no zero-point terms. A learned potential proposed the structures, r²SCAN+rVV10 converged them, and any other method is a single point on those. This sort of step missed our check against measurements. Against 10 barriers from the gas to the dissociation of H₂, CH₄ and NH₃ on elemental metals, derived from experiments, r²SCAN+rVV10 was off by 0.34 eV on average (55% of their mean size), and too low in 9. Of 24 differences over 0.3 eV between those cases, r²SCAN+rVV10 had the right sign in 24, and was off by 0.26 eV (35%) on average. Most of the references are for a rigid face, where ours relaxes. That of H₂ on Ru is on the way in from the gas, where ours is a later saddle. No precursor was checked. RPBE has no dispersion term, so can put a state that dispersion binds, as it does a large adsorbed molecule, far too high. The methods' agreement is therefore also counted without it."], "members": [{"member": "CO", "r²SCAN+rVV10": -0.36, "rev-vdW-DF2": -0.33, "RPBE": 0.19}, {"member": "F", "note": "Its own record lists a doubt.", "r²SCAN+rVV10": -3.64, "rev-vdW-DF2": -2.96, "RPBE": -2.22}], "agreement": {"margin": 0.03, "all methods but RPBE": {"on_each_member's_sign": {"agree": 2, "disagree": 0}, "on_each_pair's_order": {"agree": 1, "disagree": 0}}, "all methods": {"on_each_member's_sign": {"agree": 1, "disagree": 1}, "on_each_pair's_order": {"agree": 1, "disagree": 0}}, "rev-vdW-DF2 against r²SCAN+rVV10": {"on_each_member's_sign": {"agree": 2, "disagree": 0}, "on_each_pair's_order": {"agree": 1, "disagree": 0}, "mean_difference": 0.355, "mean_absolute_difference_as_percent_of_the_mean_size": 17.8, "mean_absolute_difference_in_changes_between_members_as_percent_of_their_mean_size": 19.8}, "RPBE against r²SCAN+rVV10": {"on_each_member's_sign": {"agree": 1, "disagree": 1}, "on_each_pair's_order": {"agree": 1, "disagree": 0}, "mean_difference": 0.985, "mean_absolute_difference_as_percent_of_the_mean_size": 49.2, "mean_absolute_difference_in_changes_between_members_as_percent_of_their_mean_size": 26.5}}}, {"quantity": "the reaction energy, in eV", "methods_and_checks": ["Plane-wave PAW DFT on slabs in the DFT code, with no zero-point terms. A learned potential proposed the structures, r²SCAN+rVV10 converged them, and any other method is a single point on those. This sort of step missed our check against measurements. Against 10 barriers from the gas to the dissociation of H₂, CH₄ and NH₃ on elemental metals, derived from experiments, r²SCAN+rVV10 was off by 0.34 eV on average (55% of their mean size), and too low in 9. Of 24 differences over 0.3 eV between those cases, r²SCAN+rVV10 had the right sign in 24, and was off by 0.26 eV (35%) on average. Most of the references are for a rigid face, where ours relaxes. That of H₂ on Ru is on the way in from the gas, where ours is a later saddle. No precursor was checked. RPBE has no dispersion term, so can put a state that dispersion binds, as it does a large adsorbed molecule, far too high. The methods' agreement is therefore also counted without it."], "members": [{"member": "CO", "r²SCAN+rVV10": -0.69, "rev-vdW-DF2": -0.67, "RPBE": 0.58}, {"member": "F", "note": "Its own record lists a doubt.", "r²SCAN+rVV10": -4.24, "rev-vdW-DF2": -3.65, "RPBE": -2.48}], "agreement": {"margin": 0.03, "all methods but RPBE": {"on_each_member's_sign": {"agree": 2, "disagree": 0}, "on_each_pair's_order": {"agree": 1, "disagree": 0}}, "all methods": {"on_each_member's_sign": {"agree": 1, "disagree": 1}, "on_each_pair's_order": {"agree": 1, "disagree": 0}}, "rev-vdW-DF2 against r²SCAN+rVV10": {"on_each_member's_sign": {"agree": 2, "disagree": 0}, "on_each_pair's_order": {"agree": 1, "disagree": 0}, "mean_difference": 0.305, "mean_absolute_difference_as_percent_of_the_mean_size": 12.4, "mean_absolute_difference_in_changes_between_members_as_percent_of_their_mean_size": 16.1}, "RPBE against r²SCAN+rVV10": {"on_each_member's_sign": {"agree": 1, "disagree": 1}, "on_each_pair's_order": {"agree": 1, "disagree": 0}, "mean_difference": 1.52, "mean_absolute_difference_as_percent_of_the_mean_size": 61.5, "mean_absolute_difference_in_changes_between_members_as_percent_of_their_mean_size": 13.8}}}]}